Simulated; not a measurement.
{"formula": "SrZnMnSe3", "space_group": "Cmcm", "property": "band gap and magnetic moments under pressure", "method": {"name": "r²SCAN, from cells of slightly less and more volume with the shape and atoms relaxed, at 0 K", "program": "dft", "known_error": "In our tests of r²SCAN on nine mostly stiff crystals without moments, the gap's dE/d ln V was on average 1.0 eV from the measured one and its dE/dP 7 meV per GPa, though a soft crystal's error per GPa can be many times that, and those tests say nothing of a magnet's slopes."}, "notes": ["The remaining notes are on the crystal's structure and ground state.", "r²SCAN can choose the wrong magnetic order, or give one to a crystal that really has none."], "caution": "Some of these results are doubtful; see the notes after them.", "values": {"gap_slope_with_pressure_meV_per_GPa": -36.3, "gap_slope_with_log_volume_eV": 1.47, "least_direct_gap_slope_with_log_volume_eV": 1.47, "log_moment_slope_with_log_volume": 0.08, "hydrostatic_bulk_modulus_GPa": 40.5}, "structure": {"cell": {"a": 4.03, "b": 13.583, "c": 10.406}, "sites": [["Sr", "4c", 0, 0.2429, 0.25], ["Zn", "4c", 0, 0.5263, 0.25], ["Mn", "4a", 0, 0, 0], ["Se", "4c", 0, 0.9203, 0.25], ["Se", "8f", 0, 0.3688, 0.5616]], "relaxed_in": "r²SCAN", "starting_structure": "a calculated one from the Open Quantum Materials Database"}, "ground_state": {"method": "r²SCAN", "program": "dft", "energy_above_hull_meV_per_atom": 86, "band_gap_eV": 1.84, "magnetic_order": "antiferromagnetic"}, "notes_on_the_results": {"notes": ["With 2% less and more volume (steps of 0.02 in ln V), and the shape and atoms relaxed, in the same magnetic order, the pressure changes by +0.86 and −0.76 GPa, which is a bulk modulus of 40.5 GPa. Each 1% of volume changes a by 0.14%, b by 0.32% and c by 0.54%.", "The r²SCAN gap changes by −30 meV when squeezed and by +29 meV when stretched, so dE/d ln V is 1.47 eV and dE/dP is −36.3 meV per GPa.", "The gap stays direct, so the least direct gap has nearly the same slope.", "The integral of the spin density's size, which is 0.82 μB per atom, changes by −0.17% when squeezed and by +0.16% when stretched, so d ln m/d ln V is 0.08.", "In this method a strain lowers the structure's energy, so it is mechanically unstable, and these results are for it with its symmetry kept.", "The remaining notes are on the crystal's structure and ground state.", "Without a U, the gap in r²SCAN of a compound with moments on an open d shell can be several times too narrow."]}, "run_times": {"this_property": ["r²SCAN relaxation in a fixed cell, 8 runs (24 atoms, 72 k-points, spin-polarised): from 17 s (1 step) to 89 s (5 steps) on 16 vCPUs, summing to 7.3 min.", "r²SCAN single point with band energies, 3 runs (24 atoms, 72 k-points, bands at 24 k-points, spin-polarised): 23 to 44 s each on 16 vCPUs, summing to 1.8 min.", "Together these used 2.4 vCPU-hours."]}}